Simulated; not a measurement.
{"molecule": "Te(OH)(OEt)", "what": "The cross section and rate for the ionisation of ethoxo(hydroxo)tellurium by electrons, with its polarisability, in the gas", "formula": "C2H6O2Te", "ligands": {"OH": "hydroxo", "OEt": "ethoxo"}, "about": "Each species is calculated as one molecule in vacuum, in its lowest form found. Molecules are chosen to fill series, and some have never been made.", "series": ["The ions of M(OH)(OEt), in the gas", "The ions of Te(OEt)X, in the gas", "The ions of Te(OH)X, in the gas", "The ions of Te(OH)₂₋ₙ(OEt)ₙ, in the gas"], "method": {"structure": "The lowest form found of the neutral, a singlet, from starts that the learned potential OrbMol-v2 proposed. It was relaxed in ωB97X-D3(BJ), in PySCF.", "cross_section": "The binary-encounter-Bethe (BEB) model of Kim and Rudd (Phys. Rev. A 50, 3954), a formula with no fitted constant, on the binding and kinetic energies of Hartree–Fock orbitals from PySCF 2.15.1. Those are in def2-TZVP. The level with the largest share (93%) of the orbital that ωB97X-D3(BJ)'s ion lacks is moved to ωB97M-V's vertical ionisation energy, as is any that lies above that, and the others keep Hartree–Fock's energies, which are often too deep. The rates depend strongly on those levels, so they're rougher than the peak. It's the total over all the ions that a collision gives, but leaves out excitation followed by autoionisation. Orbitals of like energies are listed together. Atoms beyond Ne have that basis uncontracted, and SBKJC core potentials, after Huo and Kim (Chem. Phys. Lett. 319, 576). Ionisation from those cores is left out.", "on_G₀W₀'s_levels": "The same sum, on ωB97X-D3(BJ)'s orbitals in that basis, with their binding energies from PySCF's G₀W₀ (density-fitted, by analytic continuation), and with no level moved. Each estimates a band of the photoelectron spectrum, without spin–orbit coupling, though beyond about 20 eV a real band often breaks up into satellites. Levels that DFT puts deeper than 40 eV only keep DFT's energies, and are marked so. A level's make-up is Löwdin's, in the free atoms' orbitals.", "dipole_and_polarisability": "ωB97M-V without its VV10 term, in PySCF, with all electrons in x2c-TZVPPall and diffuse functions. The polarisability is the electronic part alone, from the dipole in small static fields."}, "checks_against_measurements": ["On 13 measured peak cross sections of main-group molecules (etchants, CO2 and halides of Si, Ga, Ge and Sn), BEB on Hartree–Fock's levels is off by a mean of 1.54 Å² (20.6%), and it misses the limits that were set beforehand (20% in values, 50% in their differences, and 85% of those with the right sign). Its mean signed error is -9.8%, and its largest is 3.71 Å². Its differences between related molecules are 38% off, and 10 of the 11 that are clearly not zero have the right sign. On those 13, BEB on G₀W₀'s levels is off by 22.7%, and misses the limits too. On 7 more (alcohols, oxides of nitrogen and C2H2), which are too few to judge, the two are off by 12.5% and 20.6%, or 16.1% and 19.5% with a rough value for SiMe4.", "The rates, and the cross sections away from the peak, aren't checked.", "On 240 measured photoelectron bands up to 20 eV, of 50 small closed-shell molecules with no metal (matched in order), G₀W₀ is off by a mean of 0.24 eV (1.6%) and at most 1.0 eV, which passes the limit of 3% that was set beforehand. On 58 measured first bands of closed shells, many with heavy atoms, G₀W₀ is off by a mean of 0.15 eV (1.3%) and at most 0.5 eV, which passes the limit of 3% that was set beforehand. Radicals' aren't checked.", "On 16 measured polarisabilities (of hydrides, halides, three metallocenes and OsO4), ωB97M-V is off by a mean of 0.31 Å³ (3.6%), which passes the limit of 6% that was set beforehand, as do its trends. It had no case like this one, so this counts as unchecked."], "vertical_ionisation_energy_eV": {"ωB97M-V": 8.37, "PBE0-D3(BJ)": 8.26, "r²SCAN-D4": 8.16, "B2GP-PLYP-D3(BJ)": 8.27, "CCSD(T)": 8.35}, "Hartree–Fock_orbitals_[binding_eV,kinetic_eV,electrons]": [[8.4, 17.7, 2, "moved to the ionisation energy"], [12.0, 46.2, 2], [12.3, 51.9, 2], [13.5, 36.7, 2], [14.3, 43.0, 4], [14.8, 39.9, 2], [15.8, 44.5, 2], [16.8, 43.3, 2], [17.5, 31.2, 2], [18.3, 44.7, 2], [21.5, 31.9, 2], [23.3, 33.7, 2], [27.5, 38.8, 2], [36.4, 69.0, 4], [306.0, 435.9, 4], [559.7, 794.5, 4]], "BEB_cross_section_Å²": {"10 eV": 0.469, "12 eV": 1.01, "15 eV": 2.18, "20 eV": 4.8, "30 eV": 8.79, "50 eV": 12.1, "70 eV": 12.9, "100 eV": 12.6, "200 eV": 10.1, "500 eV": 6.0, "1000 eV": 3.65}, "its_peak": {"eV": 76, "Å²": 12.9}, "BEB_rate_coefficient_for_Maxwellian_electrons_m³_per_s": {"kT = 2 eV": {"value": 5.5e-16, "with_the_methods'_highest_and_lowest_ionisation_energies": [5.5e-16, 6.3e-16]}, "kT = 3 eV": {"value": 3.4e-15, "with_the_methods'_highest_and_lowest_ionisation_energies": [3.4e-15, 3.7e-15]}, "kT = 5 eV": {"value": 1.9e-14, "with_the_methods'_highest_and_lowest_ionisation_energies": [1.9e-14, 2e-14]}, "kT = 10 eV": {"value": 9.1e-14, "with_the_methods'_highest_and_lowest_ionisation_energies": [9.1e-14, 9.4e-14]}}, "on_G₀W₀'s_levels": {"G₀W₀_levels_[binding_eV,kinetic_eV,electrons,make-up]": [[8.2, 20.2, 2, "88% Te 5p"], [10.7, 56.5, 2, "70% O 2p"], [11.1, 51.6, 2, "61% O 2p"], [12.4, 47.6, 2, "57% O 2p"], [12.9, 43.5, 2, "53% O 2p"], [13.4, 35.4, 2, "43% C 2p, 31% H 1s"], [13.7, 38.6, 2, "33% C 2p, 33% O 2p"], [14.4, 42.0, 2, "39% C 2p, 38% O 2p"], [15.3, 43.2, 2, "39% O 2p, 30% C 2p"], [16.2, 30.1, 2, "49% C 2p, 21% H 1s"], [16.7, 43.9, 2, "54% O 2p"], [19.6, 35.9, 2, "23% H 1s, 20% Te 5s"], [20.9, 31.1, 2, "35% Te 5s, 25% O 2p"], [24.1, 39.6, 2, "50% C 2s, 25% H 1s"], [30.9, 68.6, 4, "68% O 2s"], [280.0, 435.5, 4, "99% C 1s", "DFT's"], [523.2, 793.9, 4, "100% O 1s", "DFT's"]], "BEB_cross_section_Å²": {"10 eV": 0.492, "12 eV": 1.19, "15 eV": 2.76, "20 eV": 5.89, "30 eV": 10.4, "50 eV": 14.0, "70 eV": 14.7, "100 eV": 14.3, "200 eV": 11.4, "500 eV": 6.68, "1000 eV": 4.05}, "its_peak": {"eV": 73, "Å²": 14.7}, "BEB_rate_coefficient_for_Maxwellian_electrons_m³_per_s": {"kT = 2 eV": 6.5e-16, "kT = 3 eV": 4.1e-15, "kT = 5 eV": 2.3e-14, "kT = 10 eV": 1.1e-13}, "agreement": "Its first level, at 8.24 eV, is 1% below ωB97M-V's vertical ionisation energy without its spin–orbit shift. Its peak is 14% above that on Hartree–Fock's levels, and its rate at kT = 3 eV is 20% above theirs."}, "in_ωB97M-V": {"dipole_moment_D": 0.38, "mean_polarisability_Å³": 11.0}, "atoms_in_ωB97X-D3(BJ)_Å": "Te 0.000 0.000 0.000; O -1.950 -0.005 0.015; H -2.262 0.172 0.908; C -1.160 -3.244 -0.716; C 0.266 -2.861 -0.369; O 0.320 -1.809 0.602; H -1.163 -4.093 -1.406; H -1.683 -2.410 -1.188; H -1.707 -3.524 0.186; H 0.815 -2.564 -1.271; H 0.795 -3.703 0.087", "run_times": ["ωB97X-D3(BJ) relaxations of a neutral species, with its vibrations, and its single points in four functionals and with spin–orbit coupling, and its ions at that structure, its Hartree–Fock orbitals and its dipole in small fields, in PySCF (11 atoms): 562 s on 8 vCPUs (AMD EPYC).", "ωB97X-D3(BJ) single points of a neutral and its cation, with the neutral's Hartree–Fock orbitals and G0W0 levels, in PySCF (11 atoms): 42 s on 4 vCPUs (Intel Xeon)."]}